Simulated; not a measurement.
{"formula": "Sr(OH)Cl", "space_group": "P6_3mc", "property": "phonon spectrum", "method": {"name": "harmonic phonons by finite displacements in r²SCAN", "program": "The DFT code for the forces and phonopy 4.13 for the interpolation, with our own scripts for the force constants and sums", "known_error": "In our tests of r²SCAN on insulators without moments, the highest optical frequency at Γ, without any longitudinal shift, was typically 1.3% from the measured one (91 crystals) and the entropy at 298 K 1.2% (62), with nine in ten within about 6 and 4%, but one soft polar mode was 30% too low."}, "notes": ["The force constants are from frozen waves at 8 distinct wavevectors, on a superlattice that is at least 16 Å across.", "The LO–TO splitting is from Born charges and ε∞ found by perturbation theory with r²SCAN.", "The sums over the modes are given whether or not the crystal survives to each temperature, and leave out anharmonicity and thermal expansion.", "An instability between the calculated wavevectors could be missed, as could a weak one to a uniform strain.", "The Debye temperature is that of a Debye spectrum with the same mean frequency, and can lie far from the usual one, which rests on the sound waves.", "The dispersion's lines are in the reciprocal axes of the conventional cell, and run from Γ up to the wave that doubles the primitive cell. A point with * is interpolated, which is least sure for the lowest branches, and can make a real mode imaginary. At ζ = 0 the longitudinal modes have their shift for that direction.", "The remaining notes are on the crystal's structure and ground state.", "The gap in r²SCAN is typically 20 to 30% too narrow, by our tests."], "structure": {"cell": {"a": 4.152, "c": 9.944}, "sites": [["Sr", "2b", "1/3", "2/3", 0], ["O", "2a", 0, 0, 0.066], ["H", "2a", 0, 0, 0.1631], ["Cl", "2b", "1/3", "2/3", 0.3124]], "relaxed_in": "r²SCAN", "starting_structure": "a calculated one from the Materials Project"}, "values": {"has_imaginary_modes": false, "highest_frequency_cm-1": 3769, "optical_frequencies_at_gamma_cm-1": [48, 48, 112, 121, 121, 129, 129, 176, 200, 278, 293, 293, 294, 294, 306, 617, 617, 618, 618, 3766, 3769], "frequencies_at_zone_boundary_cm-1": {"A": [33, 33, 33, 33, 73, 73, 125, 125, 125, 125, 219, 219, 294, 294, 294, 294, 306, 306, 618, 618, 618, 618, 3769, 3769], "M": [60, 74, 79, 87, 120, 127, 135, 148, 156, 164, 172, 174, 268, 269, 286, 286, 323, 325, 621, 623, 667, 675, 3763, 3763], "L": [67, 67, 83, 83, 123, 123, 141, 141, 162, 162, 172, 172, 269, 269, 286, 286, 324, 324, 621, 621, 672, 672, 3763, 3763]}, "dispersion_cm-1": {"(ζ, 0, 0)": {"ζ = 0": [0, 0, 0, 48, 48, 112, 121, 121, 129, 158, 176, 200, 278, 293, 293, 294, 306, 352, 617, 617, 617, 664, 3766, 3769], "ζ = 1/8*": [24, 28, 55, 55, 69, 106, 121, 128, 129, 159, 174, 189, 276, 292, 293, 295, 308, 349, 617, 619, 630, 664, 3765, 3767], "ζ = 1/4": [45, 53, 70, 88, 103, 107, 121, 129, 141, 161, 172, 175, 272, 278, 290, 290, 324, 341, 619, 620, 652, 667, 3764, 3765], "ζ = 3/8*": [57, 71, 77, 83, 120, 128, 128, 136, 154, 162, 169, 174, 268, 270, 286, 288, 327, 330, 620, 622, 663, 673, 3763, 3763], "ζ = 1/2": [60, 74, 79, 87, 120, 127, 135, 148, 156, 164, 172, 174, 268, 269, 286, 286, 323, 325, 621, 623, 667, 675, 3763, 3763]}, "(ζ, ζ, 0)": {"ζ = 0": [0, 0, 0, 48, 48, 112, 121, 121, 129, 158, 176, 200, 278, 293, 293, 294, 306, 352, 617, 617, 617, 664, 3766, 3769], "ζ = 1/6*": [50, 70, 83, 83, 111, 112, 124, 129, 144, 159, 171, 172, 270, 274, 290, 291, 326, 337, 623, 623, 656, 664, 3764, 3764], "ζ = 1/4": [60, 70, 105, 113, 124, 128, 139, 139, 150, 157, 164, 169, 266, 268, 289, 290, 323, 323, 631, 631, 660, 663, 3763, 3763], "ζ = 1/3*": [64, 64, 118, 133, 133, 138, 144, 144, 146, 149, 163, 163, 263, 269, 289, 289, 318, 318, 638, 638, 657, 657, 3762, 3763], "ζ = 1/2": [60, 74, 79, 87, 120, 127, 135, 148, 156, 164, 172, 174, 268, 269, 286, 286, 323, 325, 621, 623, 667, 675, 3763, 3763]}, "(0, 0, ζ)": {"ζ = 0": [0, 0, 0, 48, 48, 112, 121, 121, 129, 129, 200, 232, 293, 293, 294, 294, 306, 307, 617, 617, 617, 617, 3769, 3769], "ζ = 1/8*": [9, 9, 19, 47, 47, 109, 121, 121, 129, 129, 202, 231, 293, 293, 294, 294, 306, 307, 617, 617, 618, 618, 3769, 3769], "ζ = 1/4*": [17, 17, 38, 44, 44, 100, 122, 122, 128, 128, 206, 228, 293, 293, 294, 294, 306, 307, 617, 617, 618, 618, 3769, 3769], "ζ = 3/8*": [26, 26, 39, 39, 56, 88, 124, 124, 127, 127, 213, 224, 294, 294, 294, 294, 306, 307, 617, 617, 618, 618, 3769, 3769], "ζ = 1/2": [33, 33, 33, 33, 73, 73, 125, 125, 125, 125, 219, 219, 294, 294, 294, 294, 306, 306, 618, 618, 618, 618, 3769, 3769]}}, "density_of_states": {"bin_width_cm-1": 200, "percent_of_modes": [50, 25, 0, 17, 0, 0, 0, 0, 0, 0, 0, 0, 0, 0, 0, 0, 0, 0, 8]}, "mean_frequency_cm-1": 555, "mean_frequency_by_element_cm-1": {"Sr": 126, "O": 353, "H": 1600, "Cl": 140}, "debye_temperature_of_the_mean_frequency_K": 1064, "widest_gap_cm-1": 3087, "branch_groups": [{"branches": 12, "range_cm-1": [0, 232], "kinetic_energy_percent": {"Cl": 49, "Sr": 45}}, {"branches": 6, "range_cm-1": [263, 352], "kinetic_energy_percent": {"O": 82, "Sr": 11}}, {"branches": 4, "range_cm-1": [616, 675], "kinetic_energy_percent": {"H": 94}}, {"branches": 2, "range_cm-1": [3762, 3769], "kinetic_energy_percent": {"H": 94}}], "zero_point_energy_meV_per_atom": 103.1, "vibrational_free_energy_meV_per_atom": {"50 K": 103, "100 K": 100, "200 K": 85, "298 K": 63, "600 K": -43, "1000 K": -235}, "vibrational_entropy_J_per_K_mol_atoms": {"50 K": 2.8, "100 K": 8.6, "200 K": 18.5, "298 K": 25.8, "600 K": 40.3, "1000 K": 51.6}, "isochoric_heat_capacity_J_per_K_mol_atoms": {"50 K": 5.5, "100 K": 11.4, "200 K": 16.9, "298 K": 19.3, "600 K": 21.8, "1000 K": 22.7}, "isochoric_specific_heat_at_298_K_J_per_g_K": 0.552, "mean_on_site_force_constant_N_per_m": {"Sr": 110, "O": 340, "H": 280, "Cl": 45}, "rms_displacement_along_one_axis_at_298_K_Å": {"Sr": 0.112, "O": 0.117, "H": 0.193, "Cl": 0.13}, "rms_displacement_along_one_axis_at_0_K_Å": {"Sr": 0.045, "O": 0.066, "H": 0.151, "Cl": 0.062}, "rms_displacement_by_axis_at_298_K_Å": {"Sr": {"c": 0.132, "perpendicular to c": 0.101}, "O": {"c": 0.12, "perpendicular to c": 0.116}, "H": {"c": 0.135, "perpendicular to c": 0.217}, "Cl": {"c": 0.114, "perpendicular to c": 0.138}}}, "ground_state": {"method": "r²SCAN", "program": "dft", "energy_above_hull_meV_per_atom": 0, "magnetic_order": "none"}, "notes_on_the_results": {"notes": ["The optical frequencies at Γ are without the shift of the longitudinal modes, which takes none above the highest.", "The zone's boundary is listed only where a wave doubles the cell. The softest mode there has 66% of its kinetic energy on Sr, 22% on Cl and 11% on O, and moves the atoms mostly perpendicular to c."]}, "run_times": {"this_property": ["r²SCAN single point, 9 runs (8 atoms, 192 k-points): 9 to 17 s each on 4 vCPUs (AMD EPYC), summing to 2.2 min.", "r²SCAN single point, 48 runs: from 6 s (16 atoms, 96 k-points) to 22 s (32 atoms, 48 k-points) on 16 vCPUs (AMD EPYC), summing to 12 min.", "r²SCAN DFPT permittivity and Born charges with their ground state (8 atoms, 108 k-points, further k-points of its own for the field's response): 13 s on 4 vCPUs (AMD EPYC).", "phonopy, phonon spectrum and thermal properties from given force constants (8 atoms): 2 s on 4 vCPUs (AMD EPYC).", "phonopy, phonon density of states from given force constants (8 atoms): 3 s on 4 vCPUs (AMD EPYC).", "phonopy, phonon dispersion from given force constants (8 atoms): 2 s on 4 vCPUs (AMD EPYC).", "Together these used 3.4 vCPU-hours."]}}